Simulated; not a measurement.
{"formula": "C7H16NPSi", "space_group": "P2_1/m", "property": "refractive index and optical absorption", "method": {"name": "r²SCAN+rVV10 by independent particles, moved to HSE06's gap, without excitons, local fields, phonons or spin–orbit coupling", "program": "dft", "known_error": "In our tests on three crystals of molecules or rare-gas atoms the refractive index was 6 to 9% too high, partly because their relaxed cells are denser than the measured ones."}, "notes": ["Local fields, which are strong in a molecule or a molecular ion, would lower the index most along its bonds, and can halve the birefringence.", "The onsets rest on HSE06's gap, which is too narrow in such crystals, and leave out excitons, which lower a real edge and so take back much of that error, or reverse it. In our two tests, that gap lay 0.3 and 0.4 eV above the measured edge of absorption.", "Coordinates of k are in the reciprocal axes of the conventional cell.", "The remaining notes are on the crystal's structure and ground state.", "In a crystal of molecules, the gap in r²SCAN+rVV10 was typically 35 to 45% narrower than by G₀W₀ in our tests."], "values": {"refractive_index_at_long_wavelengths": 1.69, "electronic_permittivity": 2.87, "refractive_index_at_589_nm": 1.74, "refractive_index_at_589_nm_by_polarisation": {"along b": 1.61, "at 31° from c": 1.63, "at 53° from a": 1.95}, "birefringence_at_long_wavelengths": 0.289, "birefringence_at_589_nm": 0.347, "abbe_number": 23, "onset_of_direct_absorption_at_1_per_μm_eV": 4.67, "onset_above_band_gap_eV": 0.9, "onset_of_direct_absorption_at_10_per_μm_eV": 4.73, "direct_absorption_at_589_nm_per_μm": 0, "efficiency_of_an_ideal_solar_cell_0.5_μm_thick_by_direct_absorption_percent": 0.1}, "structure": {"cell": {"a": 7.105, "b": 9.715, "c": 7.958, "beta": 112.09}, "sites": [["N", "2e", 0.051, 0.25, 0.0957], ["H", "2e", 0.3664, 0.25, 0.1992], ["H", "2e", 0.796, 0.25, 0.4496], ["H", "4f", 0.1246, -0.0011, 0.3714], ["H", "4f", 0.1387, 0.1165, 0.8321], ["H", "4f", 0.2285, 0.0904, 0.5787], ["H", "4f", 0.2837, 0.6588, 0.7582], ["H", "4f", 0.2549, 0.0277, 0.0406], ["H", "4f", 0.3561, 0.0881, 0.4276], ["H", "4f", 0.4064, 0.1192, 0.9438], ["Si", "2e", 0.0642, 0.25, 0.3244], ["C", "2e", 0.2466, 0.25, 0.0638], ["C", "2e", 0.7982, 0.25, 0.3128], ["C", "2e", 0.8814, 0.25, 0.9538], ["C", "4f", 0.2056, 0.0923, 0.435], ["C", "4f", 0.263, 0.1198, 0.9648], ["P", "2e", 0.6801, 0.25, 0.7804]], "relaxed_in": "r²SCAN+rVV10", "starting_structure": "a measured one from the Crystallography Open Database"}, "ground_state": {"method": "r²SCAN+rVV10", "program": "dft", "energy_above_hull_meV_per_atom": 166, "magnetic_order": "none"}, "notes_on_the_results": {"notes": ["Every transition is moved up by 0.78 eV, which makes the least direct gap 3.85 eV, as in HSE06. The band gap in HSE06 is 3.77 eV, and without phonons nothing is absorbed between the two.", "The transition across r²SCAN+rVV10's least direct gap, at a point near k = (0.28, 0, −0.19), is weak: its Kane energy 2|p|²/m is 0.02 eV, as a mean over polarisations. The first transition at that point whose mean Kane energy is 1 eV or more lies 1.07 eV higher.", "Direct absorption that is under 1 per μm, but can still matter in a thick piece, begins at the least direct gap of 3.85 eV.", "Some polarisation reaches 1 per μm at 3.87 eV, and each has done so by 4.96 eV. But they don't all reach it at once until 6.47 eV.", "Up to 11 eV, the mean ε₂, smoothed by 0.1 eV, has peaks of 6.0 at 5.2 eV, 0.62 at 6.7 eV and 1.4 at 7.3 eV.", "The remaining notes are on the crystal's structure and ground state.", "Its volume ends 7% smaller than in the measured structure from which it began. The calculation leaves out thermal and zero-point expansion."]}, "run_times": {"this_property": ["HSE06 single point with band energies (52 atoms, 24 k-points, bands at 5 k-points): 18 s on 32 vCPUs (AMD EPYC).", "r²SCAN+rVV10 single point with independent-particle optics (52 atoms, 40 k-points, 183 bands, k·p interpolation between the k-points): 35 s on 16 vCPUs (AMD EPYC).", "r²SCAN+rVV10 single point with independent-particle optics (52 atoms, 40 k-points, 1 k-point for the optics, 73 empty bands): 22 s on 16 vCPUs (AMD EPYC).", "Together these used 25 vCPU-minutes."]}}